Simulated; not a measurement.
{"formula": "Hf2ON2", "space_group": "P1", "property": "point defect", "of": {"defect": "O vacancy", "site": ["O", "1a", 0.5198, 0.995, 0.7045]}, "method": {"name": "r²SCAN supercell at one k-point, searched from several starting structures in PBEsol, corrected for its size, and set against HSE06's band edges", "program": "VASP 6.6.1, with our DFT code for the band edges and the permittivity, and pydefect 0.10.1 for the correction", "known_error": "Seven anion vacancies' levels were 0.6 eV from measured ones on average; formation energies were 0.5 eV off for Schottky and Frenkel pairs, nearly all in halides, and a like calculation of neutral oxygen vacancies was 0.8 eV off."}, "notes": ["Charges from +2 to 0 were calculated, in a supercell of 80 atoms whose images lie 10.0 Å apart. There, at one mean-value k-point, away from Γ, VASP relaxed seven defect structures with PBEsol, and then, with r²SCAN, the best at each charge that the defect held. A relaxation stops, often at its first step in the second functional, once it is predicted to gain under 4 meV more in the first or 8 meV in the second, and that gain is counted. One that runs out of steps may have up to 50 meV left. The size correction (after Kumagai and Oba) uses a static permittivity of 23 to 25 by axis. Of three sites it is on the one that is lowest at a charge of +2, by 0.15 and 0.32 eV in PBEsol. Its other charges were started only there, and on another site its levels may differ. Of the eight sites that O has, only three were calculated.", "The remaining notes are on the crystal's structure and ground state.", "The gap in r²SCAN is typically 20 to 30% too narrow, by our tests."], "caution": "Some of these results are doubtful; see the notes after them.", "values": {"host_band_gap_eV": 3.17, "stable_charges": [2, 1, 0], "further_charges_may_be_stable": true, "transition_levels": [{"charges": "+2/+1", "above_valence_band_eV": 1.73, "below_conduction_band_eV": 1.44}, {"charges": "+1/0", "above_valence_band_eV": 2.18, "below_conduction_band_eV": 0.99}], "formation_energy_with_fermi_level_at_valence_band_top_eV": {"+2": -1.74, "+1": -0.01, "0": 2.17}, "formation_energy_with_fermi_level_in_mid_gap_eV": 1.43, "growth_for_these_energies": {"favours_the_defect": "most", "chemical_potentials_from_elements_at_0_K_eV": {"O": -4.6}, "in_equilibrium_with": ["solid Hf₃O₃N₂ from our own calculations", "solid Hf₇N₈ from OQMD"]}, "opposite_growth": {"chemical_potentials_from_elements_at_0_K_eV": {"O": -4.28}, "in_equilibrium_with": ["N₂ gas at 1000 K and 1 bar", "solid Hf₃O₃N₂ from our own calculations"], "adds_to_formation_energy_eV": 0.31}, "unpaired_electrons": {"+2": 0, "+1": 1, "0": 0}, "capture_of_a_carrier": {"charge_before": 1, "captures": "hole", "zero_phonon_line_eV": 1.73, "relaxation_energy_eV": 0.75, "mean_phonon_energy_meV": 46, "huang_rhys_factor": 16.3, "classical_barrier_to_nonradiative_capture_eV": 0.32, "emission_peak_if_radiative_eV": 0.97, "emission_width_at_300_K_eV": 0.52}}, "structure": {"cell": {"a": 8.689, "b": 8.705, "c": 8.704, "alpha": 109.6, "beta": 109.45, "gamma": 109.24}, "sites": [["Hf", "1a", 0, 0, 0], ["Hf", "1a", 0.0036, 0.509, 0.5024], ["Hf", "1a", 0.0485, 0.2622, 0.7332], ["Hf", "1a", 0.2193, 0.4714, 0.1884], ["Hf", "1a", 0.2426, 0.21, 0.4716], ["Hf", "1a", 0.2614, 0.7278, 0.9696], ["Hf", "1a", 0.2842, 0.9717, 0.7633], ["Hf", "1a", 0.4716, 0.1842, 0.2251], ["Hf", "1a", 0.4976, 0.427, 0.9391], ["Hf", "1a", 0.5028, 0.9376, 0.4332], ["Hf", "1a", 0.5329, 0.755, 0.7152], ["Hf", "1a", 0.7135, 0.4679, 0.6879], ["Hf", "1a", 0.7543, 0.712, 0.4826], ["Hf", "1a", 0.7638, 0.2411, 0.983], ["Hf", "1a", 0.7929, 0.9817, 0.2628], ["Hf", "1a", 0.966, 0.6921, 0.2267], ["O", "1a", 0.2181, 0.737, 0.2147], ["O", "1a", 0.2675, 0.2728, 0.2509], ["O", "1a", 0.4764, 0.4942, 0.7071], ["O", "1a", 0.5198, 0.995, 0.7045], ["O", "1a", 0.7063, 0.6915, 0.2039], ["O", "1a", 0.7351, 0.9845, 0.0087], ["O", "1a", 0.7841, 0.9939, 0.5165], ["O", "1a", 0.9798, 0.4867, 0.7519], ["N", "1a", 0.0088, 0.2545, 0.4631], ["N", "1a", 0.023, 0.7732, 0.5079], ["N", "1a", 0.0232, 0.9498, 0.2317], ["N", "1a", 0.2067, 0.9504, 0.9643], ["N", "1a", 0.2442, 0.1803, 0.7019], ["N", "1a", 0.2885, 0.71, 0.7361], ["N", "1a", 0.2988, 0.4987, 0.9874], ["N", "1a", 0.4777, 0.6789, 0.4401], ["N", "1a", 0.4879, 0.1847, 0.4888], ["N", "1a", 0.5248, 0.9567, 0.2013], ["N", "1a", 0.5279, 0.2348, 0.0209], ["N", "1a", 0.7202, 0.4496, 0.4306], ["N", "1a", 0.7634, 0.4649, 0.9413], ["N", "1a", 0.7921, 0.7531, 0.7483], ["N", "1a", 0.9758, 0.2032, 0.9232], ["N", "1a", 0.9959, 0.4529, 0.2464]], "relaxed_in": "r²SCAN", "starting_structure": "a calculated one from the Materials Project"}, "ground_state": {"method": "r²SCAN", "program": "our DFT code", "energy_above_hull_meV_per_atom": 0, "magnetic_order": "none"}, "notes_on_the_results": {"notes": ["Aligned by the mean electrostatic potential, HSE06's valence-band top lies 0.46 eV below r²SCAN's, and its conduction-band bottom 0.25 eV above r²SCAN's, whose gap is 2.45 eV with the supercell's settings. These values leave out spin–orbit coupling, which hardly changes the ground state's gap. Unless it is said below, a deep level stays put while those edges move, so its depth changes by that edge's shift.", "At a charge of +2, its 4 nearest Hf (at first 2.16 to 2.25 Å away) move about 0.2 Å outwards. At a charge of +1, with one unpaired electron and 56% of the atoms' spin on four Hf, its 4 nearest Hf (at first 2.16 to 2.25 Å away) move about 0.1 Å outwards. At a charge of 0, its 4 nearest Hf (at first 2.16 to 2.25 Å away) move by under 0.05 Å on average.", "At a charge of +1 the defect can capture a hole from the valence-band top, which frees 1.73 eV. The atoms then move, by 3.0 amu^½ Å in mass-weighted distance, and give 0.75 eV to phonons, so the emission peaks at 0.97 eV. Of that relaxation, 0.20 eV is the correction for the cell's size, mostly for the ions' polarisation beyond it. The motion and its forces are only those within the cell. By the forces that set off that motion, the phonons' mean energy is 46 meV, and so the Huang–Rhys factor is 16. That makes the band 0.44 eV wide at half its height in the cold, and 0.52 eV at 300 K. The two states' parabolas cross 0.32 eV up, which is the classical barrier to capture without light. Any error in HSE06's gap passes into these energies. Stiff modes rule the phonons' mean energy, so the Huang–Rhys factor is a lower bound. The hole is taken from its band's edge, though by this method it first traps itself in this crystal, by perhaps 0.23 eV, which would lower the zero-phonon line by as much. In our tests in GaN, this method's emission peaks were 0.15 to 0.9 eV too low.", "No run was made at a negative charge, since the search stops where PBEsol shows no level of the defect's own for more electrons, so such a state isn't ruled out.", "N₂ and O₂ are taken as no richer than at 1000 K and 1 bar, and all else is at 0 K. With the Fermi level less than 0.87 eV above the valence-band top its energy is below zero, so it would form until it had pushed the Fermi level back.", "HSE06 often makes so wide a gap too narrow, by a few tenths of an eV or, in the widest, by over 2 eV, so levels may lie further from one edge or both than is given, and one just inside the true gap may be missed. The edges' error also passes into the formation energies of charged states, and of those with a shallow or localised carrier.", "Another form of this crystal is 2 meV per atom lower, so this one may be unstable to a distortion that this supercell can't hold."]}, "run_times": {"this_property": ["Our DFT code, r²SCAN single point (40 atoms, 3×3×3 k-mesh): 23 s on 16 vCPUs (AMD EPYC).", "Our DFT code, HSE06 single point with band energies (40 atoms, 3×3×3 k-mesh, bands at 1 k-point): 13 min on 32 vCPUs (Intel Xeon).", "Our DFT code, r²SCAN single point with band energies (40 atoms, 48 k-points, bands at 4 k-points): 51 s on 16 vCPUs (AMD EPYC).", "Our DFT code, r²SCAN DFPT Γ-point phonons, permittivity and Born charges with their ground state (40 atoms, 3×3×3 k-mesh, further k-points of its own for the field's response): 11 min on 16 vCPUs (AMD EPYC).", "pydefect, finite-size charge corrections, 9 runs: 2 to 3 s each on 4 vCPUs (AMD EPYC), summing to 23 s.", "Its runs, timed or not, include those on the perfect crystal, and any on an element, but not those behind its hull of competing phases."]}}